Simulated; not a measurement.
{"formula": "Na3ThPa2Te6", "space_group": "P-1", "property": "relaxed structure and formation energy", "method": {"name": "r²SCAN+rVV10", "program": "dft", "known_error": "On compounds of Pa to Cm in our tests, with or without rVV10, it missed over 50 measured formation enthalpies by 0.07 to 0.08 eV per atom and 147 volumes by 2.2% on average. Its competing phases and elements may have used any of our builds. Put on one zero, their energies agreed within 0.13 meV per atom in nine of ten, but about one magnetic run in fifty ended in another state."}, "notes": ["A learned potential took the relaxation's first steps, and DFT finished it. No distortion of lower symmetry was looked for, except any that an order of spins or orbitals brings, so the crystal may be unstable against one.", "The values with spin–orbit coupling rest on a further run, with no atom moved and the spins started along c. All the others leave it out. With Pa to Cm we haven't tested the coupling's effect on the formation energy against measurement, and it can differ much between functionals and between programs.", "The hull is built from a list of measured and predicted phases of these elements, in the same method. Most of those were relaxed by a learned potential and then loosely by DFT, which in a few left the potential's cell as it was.", "In our tests the cohesive energies of Th to Cm missed by up to 1 eV per atom.", "A label such as Na1 counts that element's sites, in the structure's order.", "The formation energy is relative to bcc Na, fcc Th, tetragonal Pa and trigonal Te.", "Our list of phases has no other structure of this formula, so none was compared.", "Few compounds of Pa have been made, so a missing competing phase is likelier than usual.", "A partly filled 5f shell has several states in r²SCAN, and a calculation can end in one that is up to 0.1 eV per atom above the lowest, with another gap and another ranking of the magnetic orders. In our tests, r²SCAN's volumes for metals with moments on uranium, plutonium or americium ran from 6% too small to 15% too large. An order of the 5f electrons can distort a crystal far more here than it really does: in our tests it strained a cubic one by 3.5%.", "Thorium and protactinium have no stable isotopes, so this crystal is radioactive.", "r²SCAN+rVV10 can give a metal moments that are too large, or that the real one lacks, and can choose the wrong order."], "caution": "Some of these results are doubtful; see the notes after them.", "values": {"formation_energy_eV_per_atom": -1.141, "energy_above_hull_meV_per_atom": 35, "cohesive_energy_eV_per_atom": 4.35, "band_gap_eV": 0.0, "states_at_fermi_level_per_eV_per_atom": 0.26, "unenhanced_sommerfeld_coefficient_mJ_per_K2_per_mol_of_atoms": 0.61, "density_g_per_cm3": 6.67, "volume_Å3_per_atom": 31.69, "magnetic_order": "ferromagnetic", "kind_of_order_is_decided_in_this_method": false, "net_moment_μB_per_formula_unit": 4.91, "formation_energy_with_spin_orbit_eV_per_atom": -1.132, "band_gap_with_spin_orbit_eV": 0.0, "states_at_fermi_level_with_spin_orbit_per_eV_per_atom": 0.38, "dimensions_of_bonding": 3, "is_polar": false, "nearest_neighbours_Å": {"Na–Te": 3.06, "Pa–Te": 3.11, "Th–Te": 3.13}, "neighbours": {"Na1, Na3 and Na4": "6 Te at 3.06 to 3.33 Å [NaTe₆ octahedron, angles 82 to 98°]", "Na2": "6 Te (2 at 3.18, 2 at 3.25 and 2 at 3.26 Å) [NaTe₆ octahedron, angles 84 to 96°]", "Th": "6 Te at 3.13 to 3.26 Å and 2 Pa at 3.92 and 3.99 Å [ThTe₆ octahedron, angles 84 to 102°]", "Pa1": "6 Te at 3.11 to 3.21 Å and 1 Th at 3.92 Å [PaTe₆ octahedron, angles 83 to 103°]", "Pa2": "6 Te at 3.11 to 3.17 Å [PaTe₆ octahedron, angles 84 to 101°]", "Te1": "3 Na (1 at 3.13 and 2 at 3.18 Å), 1 Th at 3.15 Å and 2 Pa at 3.15 and 3.17 Å", "Te2 and Te3": "3 Na at 3.06 to 3.14 Å, 2 Pa at 3.11 to 3.14 Å and 1 Th at 3.13 to 3.15 Å", "Te4, Te5 and Te6": "2 Pa at 3.11 to 3.21 Å, 1 Th at 3.18 to 3.26 Å and 3 Na at 3.24 to 3.33 Å"}, "shortest_distances_of_other_pairs_Å": {"Pa–Pa": 3.94}, "lowest_mixture_of_other_formulas": [{"formula": "Na2PaTe3", "space_group": "C2/m", "share_of_atoms": 0.659, "formation_energy_eV_per_atom": -1.164, "structure_is_from": "Alexandria"}, {"formula": "Th7Te12", "space_group": "P-6", "share_of_atoms": 0.185, "formation_energy_eV_per_atom": -1.46, "structure_is_from": "the Materials Project"}, {"formula": "Na2ThTe3", "space_group": "C2/m", "share_of_atoms": 0.091, "formation_energy_eV_per_atom": -1.354, "structure_is_from": "Alexandria"}, {"formula": "Pa7Te", "space_group": "Fm-3m", "share_of_atoms": 0.065, "formation_energy_eV_per_atom": -0.245, "structure_is_from": "Alexandria"}], "energy_above_that_mixture_meV_per_atom": 35}, "structure": {"cell": {"a": 7.484, "b": 8.165, "c": 13.039, "alpha": 74.92, "beta": 89.11, "gamma": 81.45}, "sites": [["Na", "1a", 0, 0, 0], ["Na", "1f", 0.5, 0, 0.5], ["Na", "2i", 0.0019, 0.995, 0.6659], ["Na", "2i", 0.4941, 0.9979, 0.1651], ["Th", "2i", 0.2152, 0.5013, 0.2483], ["Pa", "2i", 0.22, 0.4976, 0.9148], ["Pa", "2i", 0.2434, 0.4981, 0.5913], ["Te", "2i", 0.1245, 0.2495, 0.4634], ["Te", "2i", 0.1303, 0.2357, 0.1255], ["Te", "2i", 0.138, 0.2308, 0.7941], ["Te", "2i", 0.3743, 0.7336, 0.3788], ["Te", "2i", 0.384, 0.7254, 0.0433], ["Te", "2i", 0.3864, 0.7327, 0.7147]], "relaxed_in": "r²SCAN+rVV10", "before_relaxation": {"source": "a calculated one from the Alexandria database", "space_group": "C2/m", "cell": {"a": 7.509, "b": 13.005, "c": 8.273, "beta": 107.6}, "sites": [["Na", "2a", 0, 0, 0], ["Na", "4g", 0, 0.3362, 0], ["Th", "2d", 0, 0.5, 0.5], ["Pa", "4h", 0, 0.1673, 0.5], ["Te", "4i", 0.2426, 0, 0.7416], ["Te", "8j", 0.2499, 0.3314, 0.7429]]}}, "notes_on_the_results": {"notes": ["The states at the Fermi level are averaged over about 0.1 eV. Its bands overlap so little that this average may be what gives it most of them, so they and the Sommerfeld coefficient are only rough.", "The crystal's relaxation began in space group C2/m with 12 atoms in the primitive cell, and didn't keep that symmetry.", "Through its 6 Te, each Na shares edges with 6 Na, 2 Th and 4 Pa, and corners with 2 Th and 4 Pa. Through its 6 Te, Th shares edges with 6 Na and 6 Pa, and corners with 6 Na. Through its 6 Te, each Pa shares edges with 6 Na, 3 Th and 3 Pa, and corners with 6 Na.", "The moments on protactinium are the spins alone, without the orbital moment, which opposes the spin and is usually as large or larger. The real moments on protactinium, and their order, may be quite different, and in many such metals they vanish.", "The magnetic order is undecided, since an order that lay near or below parallel spins in rougher runs has no final run on this structure.", "It has no gap, as the valence and conduction bands overlap, by at least 0.15 eV. DFT can miss strong correlation in the 5f bands of protactinium, so the real states at the Fermi level may be quite different.", "With spin–orbit coupling it has no gap, as the valence and conduction bands, of both spins together, overlap by at least 0.12 eV. Without it there is none, as they overlap by at least 0.10 eV. The two overlaps come from different k-points, so a change in them needn't all be the coupling's."]}, "run_times": {"relaxation_and_ground_state": ["The learned potential PET-MAD, first guess at the structure, which DFT may not use (12 atoms): 13 s on 4 vCPUs (Intel Xeon).", "r²SCAN+rVV10 single point (12 atoms, 3×3×3 k-mesh, spin-polarised): 35 s on 4 vCPUs (Intel Xeon).", "r²SCAN+rVV10 single point, 26 runs: from 13 s (12 atoms, 120 k-points, light settings) to 6.7 min (48 atoms, 72 k-points, spin-polarised) on 16 vCPUs (Intel Xeon), summing to 46 min.", "r²SCAN+rVV10 relaxation, 5 runs (spin-polarised): from 47 s (12 atoms, 108 k-points, 5 steps) to 11 min (48 atoms, 32 k-points, 8 steps) on 16 vCPUs (Intel Xeon), summing to 33 min.", "r²SCAN+rVV10 single point with band energies, 4 runs (24 atoms, 120 k-points, spin-polarised): from 4.5 min (bands at 7 k-points) to 6.8 min (bands at 202 k-points) on 16 vCPUs (Intel Xeon), summing to 22 min.", "r²SCAN+rVV10 single point with density of states (24 atoms, 32 k-points, 256-point k-mesh for the density of states, spin-polarised): 2.3 min on 16 vCPUs (Intel Xeon).", "r²SCAN+rVV10+SOC single point with density of states (24 atoms, 32 k-points, 256-point k-mesh for the density of states): 8.0 min on 16 vCPUs (Intel Xeon).", "r²SCAN+rVV10+SOC single point with band energies (24 atoms, 32 k-points, bands at 16 k-points): 5.1 min on 16 vCPUs (Intel Xeon).", "Together these used 31 vCPU-hours."]}}